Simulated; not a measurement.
{"title": "The resistivity that dilute Ge adds to Mo", "method": "Plane-wave PAW DFT in our DFT code, at 570 eV with a Fermi–Dirac smearing of 0.1 eV. In a small cell of 64 sites, r²SCAN relaxed each defect from one or more shaken starts with no symmetry, and the lowest end was searched for lower electronic and magnetic states in each functional but LAK, which is run without spin, and only where r²SCAN finds no moment. A moment that gains under 0.01 eV is dropped. That form, and up to two within 0.2 eV of it, were then relaxed with their symmetry held in a large cell of 216 sites at the crystal's own lattice, which chose between them. The resistivity is that of a lone defect in the infinite metal, to all orders in the large cell's self-consistent potential (on 4×4×4 k-points), and is averaged over its equivalent sites and orientations. One at.% is one defect for each 100 of the crystal's atoms. PBEsol, RPBE and LAK take the same structure, scaled to their own volume of the crystal. It's the cold, dilute limit, with no phonons, clusters or Kondo effect, and with no spin–orbit coupling unless that is named.", "our tests": "In our r²SCAN tests on about ten symmetric defects in six good metals, a denser mesh or a smearing of 0.04 eV changed the resistivity by at most 2%, and a cell of half the size by at most 4% (or 5% for one very weak scatterer). On 28 impurities' places, about twice as many fresh starts of the same kinds found nothing lower by more than about 0.01 eV, but other kinds of start often did. The functionals' spread is no bound on the error. Where H, B, C, N, O, F, P, S, Cl or Ar stands for a host atom, it was also searched from farther off that site. That found a lower form or pair at about one site in five, as their records say. Other guests had that search only in a few roomy hosts. About 600 of the searched sites also had a wider search in VASP, which led to a still lower form or pair at about 4% of them, so some of the rest probably have one too.", "lab check": "This method passed its lab check on elemental metals. The main method differed from the measured residual resistivities of 67 solutes and vacancies, in 12 elemental metals, by 30% on average, where our limit for passing is 35%. The 6 vacancies were off by a factor of 1.6 on average (5 too high), and the 12 solutes in cobalt by a factor of 1.6 on average (11 too low). The worst was a magnetic solute, too low by a factor of 4.9 in r²SCAN, but within a quarter in three other functionals. The main method differed from 6 less certain values, among them Ru's only two, by a factor of 2.3 on average. We found no measurement for Rh, Ir or a compound.", "host": {"formula": "Mo", "structure": "bcc", "space group": "Im-3m (229)", "a, b and c in r²SCAN, Å": [3.151, 3.151, 3.151]}, "defects": [{"defect": "Ge on the Mo site", "the added resistivity in the dilute limit, in µΩ·cm per at.%, as a mean over directions": {"r²SCAN": 6.6, "PBEsol": 6.01, "RPBE": 6.37, "LAK": 7.61}, "the methods' range, as % of their mean": 24, "that resistivity from the small cell, in r²SCAN": {"relaxed": 6.55, "with the host's atoms left on their sites": 6.52}, "the relaxed defect, in r²SCAN": {"nearest atoms' distances from it, Å (and those of their sites in the perfect crystal)": ["8 Mo at 2.76 (2.73)", "6 Mo at 3.12 (3.15)"], "largest move of a host atom, Å": 0.03, "swelling of the crystal at a fixed number of sites, Å³, from the stress": -1.6, "Bader charge, e": -0.57}, "search": {"starts": 1}}], "series": ["The resistivity of Ge in place of an atom in conductors for wiring", "The resistivity of foreign atoms on the Mo site of Mo"], "structures, in r²SCAN": {"crystal": {"primitive vectors, Å": [[-1.5755, 1.5755, 1.5755], [1.5755, -1.5755, 1.5755], [1.5755, 1.5755, -1.5755]], "atoms, Å": ["Mo 0 0 0"], "supercell, in primitive vectors": [[6, 0, 0], [0, 6, 0], [0, 0, 6]]}, "Ge on the Mo site": {"place in the crystal, Å": [0.0, 0.0, 0.0], "nearest atoms, from there": ["Ge 0 0 0", "Mo 1.591 1.591 -1.591", "Mo -1.591 -1.591 1.591", "Mo 1.591 -1.591 1.591", "Mo -1.591 1.591 -1.591", "Mo -1.591 1.591 1.591", "Mo 1.591 1.591 1.591", "Mo 1.591 -1.591 -1.591", "Mo -1.591 -1.591 -1.591", "Mo 3.119 0 0", "Mo -3.119 0 0", "Mo 0 3.119 0", "Mo 0 0 3.119", "Mo 0 -3.119 0", "Mo 0 0 -3.119", "Mo 0 -3.156 3.156", "Mo 0 3.156 -3.156", "Mo -3.156 0 3.156", "Mo 3.156 3.156 0", "Mo 3.156 0 3.156", "Mo -3.156 3.156 0", "Mo 0 3.156 3.156", "Mo 0 -3.156 -3.156", "Mo 3.156 0 -3.156", "Mo 3.156 -3.156 0", "Mo -3.156 0 -3.156", "Mo -3.156 -3.156 0"]}}, "run_times": ["r²SCAN relaxation of the perfect crystal in our DFT code (1 atoms): 5 s on 8 vCPUs (AMD EPYC).", "r²SCAN relaxations from several starts, without symmetry, in our DFT code (64 atoms): 657 s on 16 vCPUs (AMD EPYC).", "r²SCAN search for lower electronic states in our DFT code (64 atoms): 668 s on 16 vCPUs (AMD EPYC).", "PBEsol stresses of the perfect crystal, for its volume, in our DFT code (1 atoms): 10 s on 8 vCPUs (AMD EPYC).", "PBEsol search for lower electronic states in our DFT code (64 atoms): 115 s on 16 vCPUs (AMD EPYC).", "RPBE stresses of the perfect crystal, for its volume, in our DFT code (1 atoms): 6 s on 8 vCPUs (AMD EPYC).", "RPBE search for lower electronic states in our DFT code (64 atoms): 136 s on 16 vCPUs (AMD EPYC).", "r²SCAN relaxation in our DFT code (216 atoms): 199 s on 16 vCPUs (AMD EPYC).", "r²SCAN residual resistivity in our DFT code, 3 runs (64 to 216 atoms): 36 to 369 s each on 16 vCPUs (AMD EPYC).", "PBEsol residual resistivity in our DFT code (216 atoms): 282 s on 16 vCPUs (AMD EPYC).", "RPBE residual resistivity in our DFT code (216 atoms): 328 s on 16 vCPUs (AMD EPYC).", "LAK stresses of the perfect crystal, for its volume, in our DFT code (1 atoms): 7 s on 8 vCPUs (AMD EPYC).", "LAK residual resistivity in our DFT code (216 atoms): 302 s on 16 vCPUs (AMD EPYC).", "r²SCAN single point on the perfect supercell in our DFT code, 2 runs (64 to 216 atoms): 11 to 58 s each on 16 vCPUs (AMD EPYC).", "PBEsol single point on the perfect supercell in our DFT code (216 atoms): 51 s on 16 vCPUs (AMD EPYC).", "RPBE single point on the perfect supercell in our DFT code (216 atoms): 58 s on 16 vCPUs (AMD EPYC).", "r²SCAN stresses of the perfect crystal, for its volume, in our DFT code (1 atoms): 6 s on 8 vCPUs (AMD EPYC)."]}